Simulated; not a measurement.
{"formula": "BiOI", "space_group": "P4/nmm", "property": "relaxed structure and ground state", "method": {"name": "r²SCAN", "program": "dft", "spin_orbit_shift_from": {"band gap": "r²SCAN+SOC", "formation energy": "r²SCAN+SOC"}, "in_general": "The crystal is relaxed with density functional theory in a plane-wave PAW code, using r²SCAN, a meta-GGA functional, with spin. DFT starts from a learned potential's guess (PET-MAD or PET-OMat) where that lies near the starting structure, and from the starting structure too where the guess goes far. A few collinear magnetic orders are tried wherever a moment survives, and the relaxation keeps the starting symmetry unless such an order lowers it. All this is at 0 K, for perfectly ordered crystals, without zero-point energy, spin–orbit coupling, a Hubbard U or long-range dispersion forces."}, "values": {"volume_Å3_per_atom": 25.71, "density_g_per_cm3": 7.58, "formation_energy_eV_per_atom": -1.048, "cohesive_energy_eV_per_atom": 3.17, "band_gap_eV": 1.88, "least_direct_gap_eV": 2.21, "formation_energy_with_spin_orbit_eV_per_atom": -0.89, "band_gap_with_spin_orbit_eV": 1.48, "magnetic_order": "none"}, "structure": {"origin_choice": 2, "cell": {"a": 4.005, "c": 9.616}, "sites": [["Bi", "2c", 0.25, 0.25, 0.1267], ["O", "2a", 0.75, 0.25, 0], ["I", "2c", 0.25, 0.25, 0.6795]], "relaxed_in": "r²SCAN", "starting_structure": "a measured one from the Crystallography Open Database", "before_relaxation": {"space_group": "P4/nmm", "origin_choice": 2, "cell": {"a": 3.994, "c": 9.155}, "sites": [["Bi", "2c", 0.25, 0.25, 0.1336], ["O", "2a", 0.75, 0.25, 0], ["I", "2c", 0.25, 0.25, 0.6659]]}}, "measured": ["Measured at 295 K: a = 3.994 Å and c = 9.155 Å (Kandanapitiye et al., Inorganic Chemistry, 2014; COD 4341500). The relaxed volume is 5.6% larger. In the measured cell, the relaxed fractional coordinates put every atom within 0.13 Å of its measured place."], "notes_on_the_results": {"notes": ["Relaxed BiOI: space group P4/nmm, 6 atoms in the primitive cell, 25.71 Å³ per atom, 7.58 g/cm³", "Neighbours: Bi has 4 O at 2.34 Å and 4 I at 3.39 Å [BiO₄I₄ square antiprism]. O has 4 Bi at 2.34 Å. I has 4 Bi at 3.39 Å. The shortest Bi–Bi distance is 3.74 Å.", "The strongest bonds, judged by their lengths, form layers, and the shortest contact between those is I–I at 4.46 Å.", "Formation energy: −1.048 eV per atom, from rhombohedral Bi (space group R-3m), O₂ molecules and solid I₂ (space group Cmce).", "Magnetism: no moments survive from a start with parallel spins.", "Band gap (r²SCAN): 1.88 eV, indirect, from a point near k = (0.44, 0, 0.49) to a point near k = (0, 0, 0.33). The least direct gap is 2.21 eV, at Z. Here k is in the reciprocal axes of the conventional cell.", "Band gap in r²SCAN, with spin–orbit coupling: 1.48 eV, against 1.88 eV without it. With it the least direct gap is 1.58 eV.", "In r²SCAN the coupling raises the formation energy by 0.158 eV per atom, to −0.890."]}, "run_times": {"this_calculation": ["r²SCAN single point, 2 runs (6 atoms): 3 s (36 k-points) and 9 s (64 k-points, spin-polarised) on 4 vCPUs (AMD EPYC).", "r²SCAN relaxation, 2 runs (6 atoms): 18 s (256 k-points, 4 steps) and 33 s (64 k-points, 6 steps) on 4 vCPUs.", "r²SCAN single point with band energies, 3 runs (6 atoms, 64 k-points): from 3 s (bands at 11 k-points) to 4 s (bands at 25 k-points) on 4 vCPUs (AMD EPYC), summing to 11 s.", "r²SCAN+SOC single point with band energies (6 atoms, 36 k-points, bands at 12 k-points): 40 s on 4 vCPUs (Intel Xeon).", "r²SCAN+SOC single point with band energies (6 atoms, 36 k-points, with a search for the band edges over many further k-points): 40 s on 16 vCPUs (AMD EPYC).", "Together these used 18 vCPU-minutes."]}}